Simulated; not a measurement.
{"material": "Al5W", "space_group": "P6_322 (182)", "method": "Plane-wave PAW DFT in our DFT code, on a perfect, fully ordered crystal, which may really be disordered, or stable only at another pressure or temperature. The main method, r²SCAN, relaxed it at 0 K within its space group, and searched its primitive cell for a lower electronic or magnetic state. Its Fermi surface is in r²SCAN, PBEsol, LAK (the meta-GGA of Lebeda, Aschebrock and Kümmel), HSE06 and r²SCAN with spin–orbit coupling, all from that structure and any moments, with no further search. Spin–orbit coupling is left out unless it's named. The interpolated bands were cut into sheets at a row of energies, for a thermal mean at 295 K, and Chambers's formula was summed over the electrons' semiclassical orbits on them, without magnetic breakdown. Except in any section on phonons, the scattering isn't calculated. Every state is assumed to have either the same mean free path λ or the same relaxation time, whose size then cancels from the weak-field Hall coefficient. In r²SCAN with spin–orbit coupling the sheets are the program's coarser ones, since the run with the usual ones failed. The Hall tensors for assumed scattering in r²SCAN with spin–orbit coupling, at 295 K, and any bands' parts of them, come instead from further runs, in which our own code summed the weak-field limit of Chambers's formula over the sheets' triangles, with no orbits. Those sheets were cut at the usual accuracy, though in r²SCAN with spin–orbit coupling without the program's optional refinement.", "definitions": "The Hall tensor R is that of E = (R B) × J, and is negative for electrons. Its mean is a third of its trace. The Hall density is 1/|eR|, from that mean, and counts the carriers only for a single round pocket. ρλ is the resistivity times an equal path, and its mean is that of the mean conductivity. The Hall mobility is the size of the mean R over the mean resistivity, so in an anisotropic metal it mixes directions. It's left out where the anisotropy is extreme, or puts it above the mobility for every choice of axes. The ballistic conductance is per area of the named plane. x lies along a, y in the plane of a and b, and z at right angles to both.", "tests": "Our tests, as shares of a Hall tensor's largest component (or of 0.5e-10 m³/C, if that is more), for assumed scattering: in the main method, finer meshes and sheets moved about 4,000 metals' tensors at 0 K by a median 0.3%, about one in 100 by over 10%, and the worst by 56%. Our own sum over the triangles stands in for the orbits where the usual sheets failed, where ρλ differs over tenfold between directions, or where the tensors at 0 and 295 K lie very far apart. In PBEsol, VASP with BoltzTraP2 repeated 131 cells of up to 8 atoms within a median 2.5% for equal paths and 5% for equal times, though a tenth were over about 20% off, and the worst 73%. The finer settings moved the mean transverse magnetoresistance at 100 T nm by a median 0.3% of itself and up to 20%, where it's over 0.001%. HSE06's k-mesh is twice as coarse as the others', and neither it nor the phonons' meshes were tested.", "lab_check": "Our Hall coefficients missed their lab check, which was fixed beforehand for equal paths. In 15 nonmagnetic compounds at room temperature, two of them silicides and none an aluminide, the main method's differed from the measured ones by a median 59%, with one sign wrong, and 5 of 14 elements' signs were wrong too. For equal times the compounds' differed by 57%, with no sign wrong. With the phonons' own scattering they differed by 39%, with no sign wrong, in the 14 that gave a value. Most of the measurements are of films or were read off figures, and three doubtful ones were left out. Other studies of three of our worst misses, which we looked for only afterwards, differ from those used by up to tenfold and lie nearer to ours, so these figures may overstate our errors up to twofold.", "series": ["The Al–W system: Hall coefficients"], "with_the_phonons'_scattering": "Its phonons weren't calculated, so its stability is unchecked too.", "Hall_coefficient_at_295_K_for_assumed_scattering_1e-10_m3_C": {"r²SCAN": {"equal_mean_free_paths": {"field along a": -5.45, "field along c": -0.083, "mean": -3.66}, "equal_relaxation_times": {"field along a": -4.34, "field along c": -1.13, "mean": -3.27}}, "PBEsol": {"equal_mean_free_paths": {"field along a": -5.45, "field along c": -0.215, "mean": -3.71}, "equal_relaxation_times": {"field along a": -4.07, "field along c": -1.38, "mean": -3.17}}, "LAK": {"equal_mean_free_paths": {"field along a": -5.65, "field along c": -0.2, "mean": -3.84}, "equal_relaxation_times": {"field along a": -4.54, "field along c": -0.827, "mean": -3.3}}, "HSE06": {"equal_mean_free_paths": {"field along a": -4.9, "field along c": 0.071, "mean": -3.25}, "equal_relaxation_times": {"field along a": -4.05, "field along c": -1.09, "mean": -3.07}}, "r²SCAN with spin–orbit coupling": {"equal_mean_free_paths": {"field along a": -5.28, "field along c": -0.213, "mean": -3.59}, "equal_relaxation_times": {"field along a": -3.95, "field along c": -1.0, "mean": -2.97}}}, "its_mean_for_equal_paths": {"sign": "All 5 methods with a value have it negative, though they share that assumption.", "range_across_methods_1e-10_m3_C": 0.59, "as_percent_of_their_mean_size": 16.0}, "from_that_mean": {"r²SCAN": {"sign": "as of electrons", "Hall_density_1e22_per_cm3": 1.71, "Hall_density_per_atom": 0.258, "Hall_mobility_for_each_nm_of_path_cm2_V_s": 1.49}, "PBEsol": {"sign": "as of electrons", "Hall_density_1e22_per_cm3": 1.68, "Hall_density_per_atom": 0.255, "Hall_mobility_for_each_nm_of_path_cm2_V_s": 1.5}, "LAK": {"sign": "as of electrons", "Hall_density_1e22_per_cm3": 1.63, "Hall_density_per_atom": 0.246, "Hall_mobility_for_each_nm_of_path_cm2_V_s": 1.58}, "HSE06": {"sign": "as of electrons", "Hall_density_1e22_per_cm3": 1.92, "Hall_density_per_atom": 0.291, "Hall_mobility_for_each_nm_of_path_cm2_V_s": 1.28}, "r²SCAN with spin–orbit coupling": {"sign": "as of electrons", "Hall_density_1e22_per_cm3": 1.74, "Hall_density_per_atom": 0.263, "Hall_mobility_for_each_nm_of_path_cm2_V_s": 1.45}}, "by_band_in_r²SCAN_for_equal_paths": {"about": "The bands near the Fermi level, upwards in energy, but for those with next to no part. Two that a screw axis sticks together on a face of the zone count as one.", "bands": [{"percent_of_the_conductivity": 95.5, "part_of_the_mean_Hall_coefficient_1e-10_m3_C": -2.17}, {"percent_of_the_conductivity": 4.5, "part_of_the_mean_Hall_coefficient_1e-10_m3_C": -1.49}]}, "magnetoresistance": {"about": "The rise of the resistivity in a field, in % and to no finer than 0.001, for equal paths. It depends only on the field times the path. A mean is over fields and currents along x, y and z. These values have no lab check.", "transverse_mean": {"r²SCAN": {"100 T nm": 0.64, "1000 T nm": 22.0}, "PBEsol": {"100 T nm": 0.64, "1000 T nm": 22.0}, "LAK": {"100 T nm": 0.64, "1000 T nm": 22.0}, "HSE06": {"100 T nm": 0.65, "1000 T nm": 21.0}, "r²SCAN with spin–orbit coupling": {"100 T nm": 1.4, "1000 T nm": 38.0}}, "longitudinal_mean": {"r²SCAN": {"100 T nm": 0.16, "1000 T nm": 6.3}, "PBEsol": {"100 T nm": 0.16, "1000 T nm": 6.3}, "LAK": {"100 T nm": 0.16, "1000 T nm": 6.2}, "HSE06": {"100 T nm": 0.17, "1000 T nm": 6.4}, "r²SCAN with spin–orbit coupling": {"100 T nm": 0.17, "1000 T nm": 4.8}}, "in_r²SCAN_at_100_T_nm": {"field along x": {"current along x": 0.21, "current along y": 0.46, "current along z": 0.36}, "field along y": {"current along x": 0.46, "current along y": 0.2, "current along z": 0.36}, "field along z": {"current along x": 1.1, "current along y": 1.1, "current along z": 0.078}}}, "Fermi_surface": {"r²SCAN": {"rho_lambda_1e-16_ohm_m2": {"along a": 22.9, "along c": 29.0, "mean": 24.6}, "mean_speed_1e5_m_s": 8.19, "ballistic_conductance_1e15_S_m2": {"(0001)": 0.281, "(10-10)": 0.319, "(11-20)": 0.325, "(10-11)": 0.306}}, "PBEsol": {"rho_lambda_1e-16_ohm_m2": {"along a": 22.7, "along c": 29.8, "mean": 24.7}, "mean_speed_1e5_m_s": 7.72, "ballistic_conductance_1e15_S_m2": {"(0001)": 0.277, "(10-10)": 0.32, "(11-20)": 0.326, "(10-11)": 0.307}}, "LAK": {"rho_lambda_1e-16_ohm_m2": {"along a": 22.5, "along c": 28.7, "mean": 24.2}, "mean_speed_1e5_m_s": 8.4, "ballistic_conductance_1e15_S_m2": {"(0001)": 0.284, "(10-10)": 0.324, "(11-20)": 0.331, "(10-11)": 0.311}}, "HSE06": {"rho_lambda_1e-16_ohm_m2": {"along a": 23.5, "along c": 30.2, "mean": 25.3}, "mean_speed_1e5_m_s": 9.22, "ballistic_conductance_1e15_S_m2": {"(0001)": 0.273, "(10-10)": 0.311, "(11-20)": 0.316, "(10-11)": 0.298}}, "r²SCAN with spin–orbit coupling": {"rho_lambda_1e-16_ohm_m2": {"along a": 22.6, "along c": 30.6, "mean": 24.7}, "mean_speed_1e5_m_s": 8.04, "ballistic_conductance_1e15_S_m2": {"(0001)": 0.273, "(10-10)": 0.321, "(11-20)": 0.327, "(10-11)": 0.307}}}, "at_0_K": {"Hall_coefficient_1e-10_m3_C": {"r²SCAN": {"equal_mean_free_paths": {"field along a": -5.52, "field along c": -0.123, "mean": -3.72}, "equal_relaxation_times": {"field along a": -4.32, "field along c": -1.11, "mean": -3.25}}}, "largest_change_of_a_component_with_finer_meshes_and_sheets_in_r²SCAN": {"equal_mean_free_paths": {"1e-10_m3_C": 0.003, "percent_of_the_largest_component": 0.0}, "equal_relaxation_times": {"1e-10_m3_C": 0.004, "percent_of_the_largest_component": 0.1}}}, "copper_calculated_likewise": {"Hall_coefficient_at_295_K_1e-10_m3_C": {"with_the_phonons'_scattering": {"r²SCAN": -0.399, "PBEsol": -0.389, "RPBE": -0.477}, "equal_mean_free_paths": {"r²SCAN": -0.357, "PBEsol": -0.358, "LAK": -0.35, "HSE06": -0.375}, "equal_relaxation_times": {"r²SCAN": -0.452, "PBEsol": -0.453, "LAK": -0.444, "HSE06": -0.472}}, "transverse_magnetoresistance_at_100_T_nm_percent": {"r²SCAN": 0.027, "PBEsol": 0.027, "LAK": 0.027, "HSE06": 0.028}}, "structure_in_r²SCAN": {"conventional_cell": {"lengths_A": [4.8692, 4.8692, 8.8337], "angles_deg": [90.0, 90.0, 120.0]}, "primitive_vectors_A": [[4.8692, 0.0, 0.0], [-2.4346, 4.2169, 0.0], [0.0, 0.0, 8.8337]], "fractional_sites": [["Al", 0.0, 0.0, 0.75], ["Al", 0.0, 0.0, 0.25], ["Al", 0.3333, 0.6667, 0.75], ["Al", 0.6667, 0.3333, 0.25], ["Al", 0.3373, 0.3373, 0.0], ["Al", 0.0, 0.3373, 0.5], ["Al", 0.3373, 0.0, 0.5], ["Al", 0.6627, 0.0, 0.0], ["Al", 0.0, 0.6627, 0.0], ["Al", 0.6627, 0.6627, 0.5], ["W", 0.3333, 0.6667, 0.25], ["W", 0.6667, 0.3333, 0.75]]}, "run_times": ["r²SCAN relaxation of the crystal, with a search for lower electronic states, in our DFT code (12 atoms): 76 s on 16 vCPUs (AMD EPYC).", "r²SCAN Fermi sheets at 295 K, with their orbits in a magnetic field, in our DFT code (12 atoms): 26 s on 16 vCPUs (AMD EPYC).", "r²SCAN Fermi sheets at 0 K, with their orbits in a magnetic field, in our DFT code, 2 runs (12 atoms): 10 to 52 s each on 16 vCPUs (AMD EPYC, Intel Xeon).", "PBEsol Fermi sheets at 295 K, with their orbits in a magnetic field, in our DFT code (12 atoms): 35 s on 16 vCPUs (Intel Xeon).", "LAK Fermi sheets at 295 K, with their orbits in a magnetic field, in our DFT code (12 atoms): 50 s on 16 vCPUs (Intel Xeon).", "HSE06 Fermi sheets at 295 K, with their orbits in a magnetic field, in our DFT code (12 atoms): 61 s on 16 vCPUs (Intel Xeon).", "r²SCAN with spin–orbit coupling Fermi sheets at 295 K, with their orbits in a magnetic field, in our DFT code, in which at least one calculation stopped for want of memory: 149 s on 16 vCPUs (AMD EPYC).", "r²SCAN with spin–orbit coupling Fermi sheets at 295 K, with their orbits in a magnetic field, in our DFT code (12 atoms): 44 s on 16 vCPUs (AMD EPYC).", "r²SCAN with spin–orbit coupling Fermi sheets at 295 K, for the sum over their triangles, in our DFT code (12 atoms): 50 s on 16 vCPUs (AMD EPYC)."]}